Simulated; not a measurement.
{"series": "Ions by the loss of X from TiX3, in the gas", "what_changes": "the ligand X", "about": "These values are gathered from the members' own records, and the series may have further members that aren't given here. A pair of members is compared in the methods that have both. The methods disagree on it if two put it in opposite orders, each by more than any stated margin, and it's otherwise too close to tell if one is within that margin. Signs are counted likewise. A percentage is null where the mean size is within the margin. Agreement between methods doesn't show that they're right.", "quantities": [{"quantity": "the threshold at 0 K of dissociative attachment, with the electron on what is lost, in eV", "methods_and_checks": ["A threshold is the least energy that an electron has to bring for the parts at rest, with no barrier or resonance calculated, and a negative one means that the step gives out energy. Single points in PySCF, in a triple-zeta basis with diffuse functions (quadruple zeta for CCSD(T)), on ωB97X-D3(BJ) structures, with a shared spin–orbit shift and, unless the value is vertical, zero-point energy. A member may never have been made. Each ion has the lowest form that any start reached. Other isomers weren't searched for, and may lie lower. Thresholds of attachment aren't checked against measurements."], "members": [{"member": "e⁻ + TiH3 → TiH2 + H⁻ (X = H)", "ωB97M-V": 1.76, "PBE0-D3(BJ)": 1.83, "r²SCAN-D4": 1.85, "B2GP-PLYP-D3(BJ)": 1.95, "CCSD(T)": 1.93}, {"member": "e⁻ + TiMe3 → TiMe2 + CH3⁻ (X = Me)", "ωB97M-V": 2.67, "PBE0-D3(BJ)": 2.74, "r²SCAN-D4": 2.77, "B2GP-PLYP-D3(BJ)": 2.75, "CCSD(T)": 2.82}, {"member": "e⁻ + TiF3 → TiF2 + F⁻ (X = F)", "ωB97M-V": 2.95, "PBE0-D3(BJ)": 2.99, "r²SCAN-D4": 3.17, "B2GP-PLYP-D3(BJ)": 2.96, "CCSD(T)": 3.13}, {"member": "e⁻ + TiCl3 → TiCl2 + Cl⁻ (X = Cl)", "ωB97M-V": 0.8, "PBE0-D3(BJ)": 0.94, "r²SCAN-D4": 1.13, "B2GP-PLYP-D3(BJ)": 0.96, "CCSD(T)": 1.04}, {"member": "e⁻ + TiBr3 → TiBr2 + Br⁻ (X = Br)", "ωB97M-V": 0.32, "PBE0-D3(BJ)": 0.5, "r²SCAN-D4": 0.68, "B2GP-PLYP-D3(BJ)": 0.58, "CCSD(T)": 0.56}, {"member": "e⁻ + TiI3 → TiI2 + I⁻ (X = I)", "ωB97M-V": -0.31, "PBE0-D3(BJ)": -0.06, "r²SCAN-D4": 0.11, "B2GP-PLYP-D3(BJ)": 0.13, "CCSD(T)": -0.01}, {"member": "e⁻ + Ti(NH2)3 → Ti(NH2)2 + NH2⁻ (X = NH2, amido)", "ωB97M-V": 3.4, "PBE0-D3(BJ)": 3.45, "r²SCAN-D4": 3.48, "B2GP-PLYP-D3(BJ)": 3.44, "CCSD(T)": 3.53}, {"member": "e⁻ + Ti(NMe2)3 → Ti(NMe2)2 + NMe2⁻ (X = NMe2, dimethylamido)", "ωB97M-V": 3.1, "PBE0-D3(BJ)": 3.04, "r²SCAN-D4": 3.01, "B2GP-PLYP-D3(BJ)": 3.2}, {"member": "e⁻ + Ti(NEtMe)3 → Ti(NEtMe)2 + NEtMe⁻ (X = NEtMe, ethylmethylamido)", "ωB97M-V": 2.95, "PBE0-D3(BJ)": 2.88, "r²SCAN-D4": 2.82, "B2GP-PLYP-D3(BJ)": 3.04}, {"member": "e⁻ + Ti(OH)3 → Ti(OH)2 + OH⁻ (X = OH, hydroxo)", "ωB97M-V": 3.35, "PBE0-D3(BJ)": 3.38, "r²SCAN-D4": 3.5, "B2GP-PLYP-D3(BJ)": 3.32, "CCSD(T)": 3.45}, {"member": "e⁻ + Ti(OMe)3 → Ti(OMe)2 + OCH3⁻ (X = OMe, methoxo)", "ωB97M-V": 3.08, "PBE0-D3(BJ)": 3.07, "r²SCAN-D4": 3.17, "B2GP-PLYP-D3(BJ)": 3.15, "CCSD(T)": 3.29}, {"member": "e⁻ + Ti(OEt)3 → Ti(OEt)2 + OEt⁻ (X = OEt, ethoxo)", "ωB97M-V": 2.99, "PBE0-D3(BJ)": 2.98, "r²SCAN-D4": 3.05, "B2GP-PLYP-D3(BJ)": 3.04}, {"member": "e⁻ + Ti(OiPr)3 → Ti(OiPr)2 + OiPr⁻ (X = OiPr, isopropoxo)", "ωB97M-V": 2.93, "PBE0-D3(BJ)": 2.93, "r²SCAN-D4": 2.99, "B2GP-PLYP-D3(BJ)": 2.99}, {"member": "e⁻ + Ti(OtBu)3 → Ti(OtBu)2 + OtBu⁻ (X = OtBu, tert-butoxo)", "ωB97M-V": 2.94, "PBE0-D3(BJ)": 2.96, "r²SCAN-D4": 3.01, "B2GP-PLYP-D3(BJ)": 3.01}, {"member": "e⁻ + Ti(SH)3 → Ti(SH)2 + SH⁻ (X = SH, sulfanyl)", "ωB97M-V": 1.01, "PBE0-D3(BJ)": 1.17, "r²SCAN-D4": 1.3, "B2GP-PLYP-D3(BJ)": 1.26, "CCSD(T)": 1.26}], "agreement": {"margin": 0.05, "all methods": {"on_each_member's_sign": {"agree": 14, "disagree": 1}, "on_each_pair's_order": {"agree": 87, "disagree": 3, "too_close_to_tell": 15}}, "PBE0-D3(BJ) against ωB97M-V": {"on_each_member's_sign": {"agree": 15, "disagree": 0}, "on_each_pair's_order": {"agree": 92, "disagree": 0, "too_close_to_tell": 13}, "mean_difference": 0.0573, "mean_absolute_difference_as_percent_of_the_mean_size": 3.4, "mean_absolute_difference_in_changes_between_members_as_percent_of_their_mean_size": 8.0}, "r²SCAN-D4 against ωB97M-V": {"on_each_member's_sign": {"agree": 14, "disagree": 1}, "on_each_pair's_order": {"agree": 88, "disagree": 1, "too_close_to_tell": 16}, "mean_difference": 0.14, "mean_absolute_difference_as_percent_of_the_mean_size": 7.3, "mean_absolute_difference_in_changes_between_members_as_percent_of_their_mean_size": 13.8}, "B2GP-PLYP-D3(BJ) against ωB97M-V": {"on_each_member's_sign": {"agree": 14, "disagree": 1}, "on_each_pair's_order": {"agree": 93, "disagree": 0, "too_close_to_tell": 12}, "mean_difference": 0.123, "mean_absolute_difference_as_percent_of_the_mean_size": 5.5, "mean_absolute_difference_in_changes_between_members_as_percent_of_their_mean_size": 9.9}, "CCSD(T) against ωB97M-V": {"on_each_member's_sign": {"agree": 9, "disagree": 0, "too_close_to_tell": 1}, "on_each_pair's_order": {"agree": 44, "disagree": 0, "too_close_to_tell": 1}, "mean_difference": 0.197, "mean_absolute_difference_as_percent_of_the_mean_size": 10.0, "mean_absolute_difference_in_changes_between_members_as_percent_of_their_mean_size": 4.6}}}, {"quantity": "the threshold at 0 K of dissociative ionisation, in eV", "methods_and_checks": ["A threshold is the least energy that an electron has to bring for the parts at rest, with no barrier or resonance calculated, and a negative one means that the step gives out energy. Single points in PySCF, in a triple-zeta basis with diffuse functions (quadruple zeta for CCSD(T)), on ωB97X-D3(BJ) structures, with a shared spin–orbit shift and, unless the value is vertical, zero-point energy. A member may never have been made. Each ion has the lowest form that any start reached. Other isomers weren't searched for, and may lie lower. The check that follows covers only the members that are marked as within it. On 16 measured thresholds of dissociative ionisation (of halomethanes, three hydrides and three carbonyls), ωB97M-V is off by a mean of 0.25 eV (2.1%), which passes the limit of 3% that was set beforehand, as do its trends."], "members": [{"member": "e⁻ + TiH3 → TiH2⁺ (rearranged) + H + 2 e⁻ (X = H)", "note": "TiH2⁺ has 1 new H–H contact at a bonding distance (0.77 Å). So this value isn't comparable with an intact ion's.", "ωB97M-V": 9.43, "PBE0-D3(BJ)": 9.26, "r²SCAN-D4": 9.43, "B2GP-PLYP-D3(BJ)": 9.28, "CCSD(T)": 9.76}, {"member": "e⁻ + TiMe3 → TiMe2⁺ + CH3 + 2 e⁻ (X = Me)", "ωB97M-V": 9.38, "PBE0-D3(BJ)": 9.35, "r²SCAN-D4": 9.34, "B2GP-PLYP-D3(BJ)": 9.4, "CCSD(T)": 9.59}, {"member": "e⁻ + TiF3 → TiF2⁺ + F + 2 e⁻ (X = F)", "ωB97M-V": 14.13, "PBE0-D3(BJ)": 14.1, "r²SCAN-D4": 14.33, "B2GP-PLYP-D3(BJ)": 14.2, "CCSD(T)": 14.35}, {"member": "e⁻ + TiBr3 → TiBr2⁺ + Br + 2 e⁻ (X = Br)", "ωB97M-V": 11.66, "PBE0-D3(BJ)": 11.73, "r²SCAN-D4": 11.82, "B2GP-PLYP-D3(BJ)": 11.78, "CCSD(T)": 11.82}, {"member": "e⁻ + TiI3 → TiI2⁺ + I + 2 e⁻ (X = I)", "note": "The spin–orbit shift, which is only rough for a transition metal's ions, is 0.31 eV for this value.", "ωB97M-V": 10.66, "PBE0-D3(BJ)": 10.73, "r²SCAN-D4": 10.74, "B2GP-PLYP-D3(BJ)": 10.78, "CCSD(T)": 10.72}, {"member": "e⁻ + Ti(NH2)3 → Ti(NH2)2⁺ + NH2 + 2 e⁻ (X = NH2, amido)", "ωB97M-V": 10.39, "PBE0-D3(BJ)": 10.33, "r²SCAN-D4": 10.37, "B2GP-PLYP-D3(BJ)": 10.43, "CCSD(T)": 10.64}, {"member": "e⁻ + Ti(NMe2)3 → Ti(NMe2)2⁺ + NMe2 + 2 e⁻ (X = NMe2, dimethylamido)", "ωB97M-V": 9.27, "PBE0-D3(BJ)": 9.16, "r²SCAN-D4": 9.18, "B2GP-PLYP-D3(BJ)": 9.32}, {"member": "e⁻ + Ti(NEtMe)3 → Ti(NEtMe)2⁺ (rearranged) + NEtMe + 2 e⁻ (X = NEtMe, ethylmethylamido)", "note": "Ti(NEtMe)2⁺ has 2 new Ti–C contacts at a bonding distance (2.55 Å). So this value isn't comparable with an intact ion's.", "ωB97M-V": 8.74, "PBE0-D3(BJ)": 8.61, "r²SCAN-D4": 8.58, "B2GP-PLYP-D3(BJ)": 8.77}, {"member": "e⁻ + Ti(OMe)3 → Ti(OMe)2⁺ + OCH3 + 2 e⁻ (X = OMe, methoxo)", "ωB97M-V": 10.89, "PBE0-D3(BJ)": 10.82, "r²SCAN-D4": 10.89, "B2GP-PLYP-D3(BJ)": 10.98, "CCSD(T)": 11.21}, {"member": "e⁻ + Ti(OEt)3 → Ti(OEt)2⁺ + OEt + 2 e⁻ (X = OEt, ethoxo)", "note": "OEt keeps 1 imaginary mode, of up to 64i cm⁻¹, which pushing the atoms that way didn't remove.", "ωB97M-V": 10.76, "PBE0-D3(BJ)": 10.67, "r²SCAN-D4": 10.7, "B2GP-PLYP-D3(BJ)": 10.86}, {"member": "e⁻ + Ti(OiPr)3 → Ti(OiPr)2⁺ + OiPr + 2 e⁻ (X = OiPr, isopropoxo)", "ωB97M-V": 10.81, "PBE0-D3(BJ)": 10.7, "r²SCAN-D4": 10.72, "B2GP-PLYP-D3(BJ)": 10.89}, {"member": "e⁻ + Ti(OtBu)3 → Ti(OtBu)2⁺ + OtBu + 2 e⁻ (X = OtBu, tert-butoxo)", "ωB97M-V": 10.8, "PBE0-D3(BJ)": 10.67, "r²SCAN-D4": 10.68, "B2GP-PLYP-D3(BJ)": 10.88}, {"member": "e⁻ + Ti(SH)3 → Ti(SH)2⁺ + SH + 2 e⁻ (X = SH, sulfanyl)", "ωB97M-V": 10.83, "PBE0-D3(BJ)": 10.83, "r²SCAN-D4": 10.88, "B2GP-PLYP-D3(BJ)": 10.87, "CCSD(T)": 10.99}], "agreement": {"margin": 0.05, "all methods": {"on_each_member's_sign": {"agree": 13, "disagree": 0}, "on_each_pair's_order": {"agree": 66, "disagree": 3, "too_close_to_tell": 9}}, "PBE0-D3(BJ) against ωB97M-V": {"on_each_member's_sign": {"agree": 13, "disagree": 0}, "on_each_pair's_order": {"agree": 68, "disagree": 2, "too_close_to_tell": 8}, "mean_difference": -0.0608, "mean_absolute_difference_as_percent_of_the_mean_size": 0.8, "mean_absolute_difference_in_changes_between_members_as_percent_of_their_mean_size": 6.1}, "r²SCAN-D4 against ωB97M-V": {"on_each_member's_sign": {"agree": 13, "disagree": 0}, "on_each_pair's_order": {"agree": 68, "disagree": 1, "too_close_to_tell": 9}, "mean_difference": -0.00692, "mean_absolute_difference_as_percent_of_the_mean_size": 0.8, "mean_absolute_difference_in_changes_between_members_as_percent_of_their_mean_size": 8.7}, "B2GP-PLYP-D3(BJ) against ωB97M-V": {"on_each_member's_sign": {"agree": 13, "disagree": 0}, "on_each_pair's_order": {"agree": 70, "disagree": 0, "too_close_to_tell": 8}, "mean_difference": 0.0531, "mean_absolute_difference_as_percent_of_the_mean_size": 0.7, "mean_absolute_difference_in_changes_between_members_as_percent_of_their_mean_size": 4.8}, "CCSD(T) against ωB97M-V": {"on_each_member's_sign": {"agree": 8, "disagree": 0}, "on_each_pair's_order": {"agree": 27, "disagree": 0, "too_close_to_tell": 1}, "mean_difference": 0.214, "mean_absolute_difference_as_percent_of_the_mean_size": 2.0, "mean_absolute_difference_in_changes_between_members_as_percent_of_their_mean_size": 6.4}}}, {"quantity": "the threshold at 0 K of dissociative attachment, with the electron on what remains, in eV", "methods_and_checks": ["A threshold is the least energy that an electron has to bring for the parts at rest, with no barrier or resonance calculated, and a negative one means that the step gives out energy. Single points in PySCF, in a triple-zeta basis with diffuse functions (quadruple zeta for CCSD(T)), on ωB97X-D3(BJ) structures, with a shared spin–orbit shift and, unless the value is vertical, zero-point energy. A member may never have been made. Each ion has the lowest form that any start reached. Other isomers weren't searched for, and may lie lower. Thresholds of attachment aren't checked against measurements."], "members": [{"member": "e⁻ + TiH3 → TiH2⁻ + H (X = H)", "note": "The doublet of TiH2⁻ lies too close to its quartet to be sure of its spin.", "ωB97M-V": 1.98, "PBE0-D3(BJ)": 1.75, "r²SCAN-D4": 1.85, "B2GP-PLYP-D3(BJ)": 1.96, "CCSD(T)": 2.05}, {"member": "e⁻ + TiMe3 → TiMe2⁻ + CH3 (X = Me)", "note": "In ωB97M-V, TiMe2⁻ is a mixture of spins (⟨S²⟩ is 1.05, against 0.75 for a pure doublet), and no energy is corrected for that.", "ωB97M-V": 2.2, "PBE0-D3(BJ)": 2.21, "r²SCAN-D4": 2.19, "B2GP-PLYP-D3(BJ)": 2.29, "CCSD(T)": 2.23}, {"member": "e⁻ + TiF3 → TiF2⁻ + F (X = F)", "ωB97M-V": 5.22, "PBE0-D3(BJ)": 5.37, "r²SCAN-D4": 5.62, "B2GP-PLYP-D3(BJ)": 5.32, "CCSD(T)": 5.37}, {"member": "e⁻ + TiBr3 → TiBr2⁻ + Br (X = Br)", "note": "The methods disagree on the spin of TiBr2⁻: in CCSD(T) the doublet, at the neutral's structure, is 0.09 eV below the relaxed quartet that is given, in electronic energy. The methods disagree on the spin of TiBr2⁻: the doublet is lower in ωB97M-V, by up to 0.08 eV. The relaxed TiBr2⁻ is taken as the quartet in every method. ωB97M-V is 0.37 eV from CCSD(T) for this value, so the main value is unsure.", "ωB97M-V": 2.14, "PBE0-D3(BJ)": 2.27, "r²SCAN-D4": 2.48, "B2GP-PLYP-D3(BJ)": 2.46, "CCSD(T)": 2.51}, {"member": "e⁻ + TiI3 → TiI2⁻ + I (X = I)", "note": "ωB97M-V is 0.46 eV from CCSD(T) for this value, so the main value is unsure. The doublet of TiI2⁻ lies too close to its quartet to be sure of its spin.", "ωB97M-V": 0.94, "PBE0-D3(BJ)": 1.2, "r²SCAN-D4": 1.34, "B2GP-PLYP-D3(BJ)": 1.47, "CCSD(T)": 1.41}, {"member": "e⁻ + Ti(NH2)3 → Ti(NH2)2⁻ + NH2 (X = NH2, amido)", "note": "In the reference determinant of CCSD(T), Ti(NH2)2⁻ is a mixture of spins (⟨S²⟩ is 1.18, against 0.75 for a pure doublet), which makes CCSD(T) and B2GP-PLYP-D3(BJ) less sure.", "ωB97M-V": 3.65, "PBE0-D3(BJ)": 3.66, "r²SCAN-D4": 3.74, "B2GP-PLYP-D3(BJ)": 3.79, "CCSD(T)": 3.72}, {"member": "e⁻ + Ti(NMe2)3 → Ti(NMe2)2⁻ + NMe2 (X = NMe2, dimethylamido)", "note": "In the reference determinant of B2GP-PLYP-D3(BJ), Ti(NMe2)2⁻ is a mixture of spins (⟨S²⟩ is 1.41, against 0.75 for a pure doublet), which makes B2GP-PLYP-D3(BJ) less sure.", "ωB97M-V": 3.17, "PBE0-D3(BJ)": 3.19, "r²SCAN-D4": 3.22, "B2GP-PLYP-D3(BJ)": 3.49}, {"member": "e⁻ + Ti(NEtMe)3 → Ti(NEtMe)2⁻ + NEtMe (X = NEtMe, ethylmethylamido)", "note": "In ωB97M-V, Ti(NEtMe)2⁻ is a mixture of spins (⟨S²⟩ is 0.90, against 0.75 for a pure doublet), and no energy is corrected for that.", "ωB97M-V": 3.14, "PBE0-D3(BJ)": 3.16, "r²SCAN-D4": 3.15, "B2GP-PLYP-D3(BJ)": 3.47}, {"member": "e⁻ + Ti(OMe)3 → Ti(OMe)2⁻ + OCH3 (X = OMe, methoxo)", "note": "In the reference determinant of B2GP-PLYP-D3(BJ), Ti(OMe)2⁻ is a mixture of spins (⟨S²⟩ is 1.08, against 0.75 for a pure doublet), which makes B2GP-PLYP-D3(BJ) less sure.", "ωB97M-V": 3.96, "PBE0-D3(BJ)": 4.05, "r²SCAN-D4": 4.21, "B2GP-PLYP-D3(BJ)": 4.25, "CCSD(T)": 4.26}, {"member": "e⁻ + Ti(OEt)3 → Ti(OEt)2⁻ + OEt (X = OEt, ethoxo)", "note": "In the reference determinant of B2GP-PLYP-D3(BJ), Ti(OEt)2⁻ is a mixture of spins (⟨S²⟩ is 1.05, against 0.75 for a pure doublet), which makes B2GP-PLYP-D3(BJ) less sure. OEt keeps 1 imaginary mode, of up to 64i cm⁻¹, which pushing the atoms that way didn't remove.", "ωB97M-V": 3.93, "PBE0-D3(BJ)": 4.04, "r²SCAN-D4": 4.19, "B2GP-PLYP-D3(BJ)": 4.24}, {"member": "e⁻ + Ti(OiPr)3 → Ti(OiPr)2⁻ + OiPr (X = OiPr, isopropoxo)", "note": "In the reference determinant of B2GP-PLYP-D3(BJ), Ti(OiPr)2⁻ is a mixture of spins (⟨S²⟩ is 1.04, against 0.75 for a pure doublet), which makes B2GP-PLYP-D3(BJ) less sure.", "ωB97M-V": 4.02, "PBE0-D3(BJ)": 4.15, "r²SCAN-D4": 4.31, "B2GP-PLYP-D3(BJ)": 4.33}, {"member": "e⁻ + Ti(OtBu)3 → Ti(OtBu)2⁻ + OtBu (X = OtBu, tert-butoxo)", "note": "In the reference determinant of B2GP-PLYP-D3(BJ), Ti(OtBu)2⁻ is a mixture of spins (⟨S²⟩ is 1.03, against 0.75 for a pure doublet), which makes B2GP-PLYP-D3(BJ) less sure.", "ωB97M-V": 4.03, "PBE0-D3(BJ)": 4.18, "r²SCAN-D4": 4.31, "B2GP-PLYP-D3(BJ)": 4.36}, {"member": "e⁻ + Ti(SH)3 → Ti(SH)2⁻ + SH (X = SH, sulfanyl)", "note": "The methods disagree on the spin of Ti(SH)2⁻: the quartet is lower in PBE0-D3(BJ) and r²SCAN-D4, by up to 0.05 eV. The relaxed Ti(SH)2⁻ is taken as the doublet in every method. In the reference determinant of B2GP-PLYP-D3(BJ), Ti(SH)2⁻ is a mixture of spins (⟨S²⟩ is 1.07, against 0.75 for a pure doublet), which makes B2GP-PLYP-D3(BJ) less sure.", "ωB97M-V": 1.89, "PBE0-D3(BJ)": 2.21, "r²SCAN-D4": 2.35, "B2GP-PLYP-D3(BJ)": 2.26, "CCSD(T)": 2.08}], "agreement": {"margin": 0.05, "all methods": {"on_each_member's_sign": {"agree": 13, "disagree": 0}, "on_each_pair's_order": {"agree": 72, "disagree": 3, "too_close_to_tell": 3}}, "PBE0-D3(BJ) against ωB97M-V": {"on_each_member's_sign": {"agree": 13, "disagree": 0}, "on_each_pair's_order": {"agree": 72, "disagree": 2, "too_close_to_tell": 4}, "mean_difference": 0.09, "mean_absolute_difference_as_percent_of_the_mean_size": 4.0, "mean_absolute_difference_in_changes_between_members_as_percent_of_their_mean_size": 10.7}, "r²SCAN-D4 against ωB97M-V": {"on_each_member's_sign": {"agree": 13, "disagree": 0}, "on_each_pair's_order": {"agree": 72, "disagree": 3, "too_close_to_tell": 3}, "mean_difference": 0.207, "mean_absolute_difference_as_percent_of_the_mean_size": 7.4, "mean_absolute_difference_in_changes_between_members_as_percent_of_their_mean_size": 15.7}, "B2GP-PLYP-D3(BJ) against ωB97M-V": {"on_each_member's_sign": {"agree": 13, "disagree": 0}, "on_each_pair's_order": {"agree": 72, "disagree": 2, "too_close_to_tell": 4}, "mean_difference": 0.263, "mean_absolute_difference_as_percent_of_the_mean_size": 8.6, "mean_absolute_difference_in_changes_between_members_as_percent_of_their_mean_size": 11.6}, "CCSD(T) against ωB97M-V": {"on_each_member's_sign": {"agree": 8, "disagree": 0}, "on_each_pair's_order": {"agree": 26, "disagree": 1, "too_close_to_tell": 1}, "mean_difference": 0.206, "mean_absolute_difference_as_percent_of_the_mean_size": 7.5, "mean_absolute_difference_in_changes_between_members_as_percent_of_their_mean_size": 11.7}}}]}